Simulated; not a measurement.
{"formula": "BaCd2BiSb", "space_group": "P3m1", "property": "relaxed structure and formation energy", "method": {"name": "r²SCAN+rVV10", "program": "dft"}, "notes": ["A learned potential took the relaxation's first steps, and DFT finished it. No distortion of lower symmetry was looked for, except any that an order of spins or orbitals brings, so the crystal may be unstable against one.", "The values with spin–orbit coupling rest on a further run, with no atom moved. All the others leave it out.", "The hull is built from a list of measured and predicted phases of these elements, in the same method. Most of those were relaxed by a learned potential and then loosely by DFT, which in a few left the potential's cell as it was.", "Without spin–orbit coupling, which lowers free atoms of Tl, Pb, Bi and Po, the cohesive energy is too high.", "A label such as Cd1 counts that element's sites, in the structure's order.", "Our list of phases has no other structure of this formula, so none was compared."], "caution": "Some of these results are doubtful; see the notes after them.", "structure": {"cell": {"a": 4.844, "c": 8.13}, "sites": [["Ba", "1a", 0, 0, 0], ["Cd", "1b", "1/3", "2/3", 0.3623], ["Cd", "1c", "2/3", "1/3", 0.6222], ["Bi", "1b", "1/3", "2/3", 0.7363], ["Sb", "1c", "2/3", "1/3", 0.2578]], "relaxed_in": "r²SCAN+rVV10", "before_relaxation": {"source": "a calculated one from the Open Quantum Materials Database", "space_group": "P3m1", "cell": {"a": 4.891, "c": 8.175}, "sites": [["Ba", "1a", 0, 0, 0], ["Cd", "1b", "1/3", "2/3", 0.3597], ["Cd", "1c", "2/3", "1/3", 0.622], ["Bi", "1b", "1/3", "2/3", 0.7366], ["Sb", "1c", "2/3", "1/3", 0.256]]}}, "values": {"formation_energy_eV_per_atom": -0.609, "energy_above_hull_meV_per_atom": 3, "cohesive_energy_eV_per_atom": 2.65, "band_gap_eV": 0.0, "states_at_fermi_level_per_eV_per_atom": 0.018, "unenhanced_sommerfeld_coefficient_mJ_per_K2_per_mol_of_atoms": 0.04, "density_g_per_cm3": 6.96, "volume_Å3_per_atom": 33.05, "magnetic_order": "none", "formation_energy_with_spin_orbit_eV_per_atom": -0.603, "band_gap_with_spin_orbit_eV": 0.0, "states_at_fermi_level_with_spin_orbit_per_eV_per_atom": 0.03, "dimensions_of_bonding": 3, "is_polar": true, "nearest_neighbours_Å": {"Cd–Sb": 2.92, "Cd–Bi": 2.95, "Ba–Sb": 3.5}, "neighbours": {"Ba": "3 Sb at 3.50 Å, 3 Bi at 3.52 Å and 6 Cd (3 at 4.06 and 3 at 4.15 Å)", "Cd1": "3 Sb at 2.92 Å, 1 Bi at 3.04 Å, 3 Cd at 3.50 Å and 3 Ba at 4.06 Å", "Cd2": "3 Bi at 2.95 Å, 1 Sb at 2.96 Å and 3 Cd at 3.50 Å", "Bi": "4 Cd (3 at 2.95 and 1 at 3.04 Å) and 3 Ba at 3.52 Å", "Sb": "4 Cd (3 at 2.92 and 1 at 2.96 Å) and 3 Ba at 3.50 Å"}, "lowest_mixture_of_other_formulas": [{"formula": "BaCd2Bi2", "space_group": "P-3m1", "share_of_atoms": 0.5, "formation_energy_eV_per_atom": -0.542, "structure_is_by_analogy": true}, {"formula": "BaCd2Sb2", "space_group": "P-3m1", "share_of_atoms": 0.5, "formation_energy_eV_per_atom": -0.682, "structure_is_from": "the Materials Project"}], "energy_above_that_mixture_meV_per_atom": 3}, "notes_on_the_results": {"notes": ["The states at the Fermi level are averaged over about 0.1 eV. The mesh of k-points doesn't resolve so few, so they and the Sommerfeld coefficient are only rough.", "The formation energy is relative to bcc Ba, hcp Cd, rhombohedral Bi and rhombohedral Sb.", "No lower state came from starting with parallel spins.", "It has no gap, as the valence and conduction bands overlap, by at least 0.07 eV.", "With spin–orbit coupling it has no gap, as the valence and conduction bands overlap by at least 0.46 eV. Without it there is none, as they overlap by at least 0.07 eV. The two overlaps come from different k-points, so a change in them needn't all be the coupling's.", "Its bands, in r²SCAN+rVV10, touch or overlap only slightly, and that functional can close a real gap."], "on_the_method": {"known_error": "On compounds with a large volume per atom in our tests, it missed measured formation enthalpies by 0.06 eV per atom and volumes by 1.7% on average. Its competing phases and elements may have used any of our builds. Put on one zero, their energies agreed within 0.13 meV per atom in nine of ten, but about one magnetic run in fifty ended in another state."}}, "run_times": {"relaxation_and_ground_state": ["The learned potential PET-MAD, first guess at the structure, which DFT may not use (5 atoms): 13 s on 4 vCPUs (AMD EPYC).", "r²SCAN+rVV10 single point, 5 runs (5 atoms): from 12 s (243 k-points, light settings) to 29 s (600 k-points) on 4 vCPUs (Intel Xeon), summing to 1.7 min.", "r²SCAN+rVV10 relaxation (5 atoms, 288 k-points, 5 steps): 12 s on 16 vCPUs (Intel Xeon).", "r²SCAN+rVV10 single point with band energies, 2 runs (5 atoms, 320 k-points): 9 s (bands at 161 k-points) and 11 s (bands at 542 k-points) on 16 vCPUs.", "r²SCAN+rVV10 single point with band energies (5 atoms, 320 k-points, bands at 9 k-points): 19 s on 4 vCPUs (Intel Xeon).", "r²SCAN+rVV10 single point with density of states (5 atoms, 144 k-points, 1,152-point k-mesh for the density of states): 21 s on 4 vCPUs (Intel Xeon).", "r²SCAN+rVV10+SOC single point with density of states (5 atoms, 144 k-points, 1,152-point k-mesh for the density of states): 33 s on 16 vCPUs (Intel Xeon).", "r²SCAN+rVV10+SOC single point with band energies (5 atoms, 144 k-points, bands at 9 k-points): 12 s on 16 vCPUs (Intel Xeon).", "Together these used 31 vCPU-minutes."]}}